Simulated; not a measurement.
{"formula": "GaS", "space_group": "R-3m", "property": "relaxed structure and formation energy", "method": {"name": "r²SCAN+rVV10", "program": "dft", "known_error": "On layered crystals in our tests, it missed measured formation enthalpies by 0.08 eV per atom and volumes by 1.9% on average."}, "notes": ["A learned potential took the relaxation's first steps, and DFT finished it. No distortion of lower symmetry was looked for, except any that an order of spins or orbitals brings, so the crystal may be unstable against one.", "The hull is built from a list of measured and predicted phases of these elements, in the same method. Most of those were relaxed by a learned potential and then loosely by DFT, which in a few left the potential's cell as it was.", "The formation energy is relative to α-Ga and orthorhombic S₈.", "A real form can lie above another if it is made at high pressure or temperature. DFT can also misrank two forms, as r²SCAN puts rutile above anatase, and hcp Co above bcc.", "The gap in r²SCAN+rVV10 is typically 20 to 30% too narrow, by our tests."], "values": {"formation_energy_eV_per_atom": -0.769, "energy_above_hull_meV_per_atom": 6, "cohesive_energy_eV_per_atom": 3.82, "band_gap_eV": 1.94, "gap_is_direct": false, "least_direct_gap_eV": 2.07, "density_g_per_cm3": 3.91, "volume_Å3_per_atom": 21.61, "magnetic_order": "none", "dimensions_of_bonding": 2, "is_polar": false, "nearest_neighbours_Å": {"Ga–S": 2.33}, "neighbours": {"Ga": "3 S at 2.33 Å and 1 Ga at 2.43 Å [GaS₃, with angles of 101°]", "S": "3 Ga at 2.33 Å"}, "lowest_mixture_of_other_formulas": [{"formula": "Ga7S10", "space_group": "R32", "share_of_atoms": 0.85, "formation_energy_eV_per_atom": -0.803, "structure_is_by_analogy": true}, {"formula": "Ga", "share_of_atoms": 0.15}], "energy_above_that_mixture_meV_per_atom": -86}, "measured": ["Measured on GaS (3-layer polytype, R-3m): band gap 2.55 eV (film, room-temperature photoluminescence).", "Measured on GaS (P63/mmc): density 3.86 g/cm³ (298 K).", "Measured on GaS (hexagonal (lamellar), P63/mmc): density 3.86 g/cm³.", "Measured on GaS (hexagonal, P63/mmc): formation enthalpy -209.2 kJ/mol (298 K).", "Measured on GaS (P63/mmc): formation enthalpy -46.4 kcal/mol (298 K, combustion calorimetry).", "Measured on GaS (P63/mmc): volume 21.57 Å³/atom (diffraction)."], "structure": {"cell": {"a": 3.588, "c": 23.256}, "sites": [["Ga", "6c", 0, 0, 0.0523], ["S", "6c", 0, 0, 0.2351]], "relaxed_in": "r²SCAN+rVV10", "before_relaxation": {"source": "a calculated one from the Materials Project", "space_group": "R-3m", "cell": {"a": 3.604, "c": 23.968}, "sites": [["Ga", "6c", 0, 0, 0.0508], ["S", "6c", 0, 0, 0.2381]]}}, "notes_on_the_results": {"notes": ["The strongest bonds, judged by their lengths, form layers, and the shortest contact between those is S–S at 3.80 Å.", "The crystal lies 6 meV per atom above another structure of this formula, a measured one (COD 9008966) in space group P6_3/mmc. That structure has a formation energy of −0.774 eV per atom and 21.6 Å³ per atom, and is listed with 8 atoms in its primitive cell. On its own mesh of k-points, that structure's gap is 1.9 eV in r²SCAN+rVV10.", "The relaxed crystal is itself among the listed phases, one from the Materials Project, and the Materials Project or the COD lists a sample in its space group.", "No moments survive from a start with parallel spins.", "The band gap is indirect, from the zone-boundary point k = (0, 0, 1.5) to the zone-boundary point k = (0, 0.5, 1). The least direct gap lies at the zone-boundary point k = (0, 0, 1.5). Here k is in the reciprocal axes of the conventional cell."]}, "run_times": {"relaxation_and_ground_state": ["r²SCAN+rVV10 single point (4 atoms, 100 k-points, spin-polarised): 9 s on 4 vCPUs (Intel Xeon).", "r²SCAN+rVV10 relaxation, 2 runs (4 atoms): 14 s (512 k-points, 2 steps) and 22 s (100 k-points, 9 steps) on 4 vCPUs (Intel Xeon).", "r²SCAN+rVV10 single point with band energies, 2 runs (4 atoms, 100 k-points): 4 s (bands at 94 k-points) and 4 s (bands at 25 k-points) on 4 vCPUs (Intel Xeon).", "Together these used 3.5 vCPU-minutes."]}}